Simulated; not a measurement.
{"title": "The residual resistivity of Mo2N (fcc metal with ordered N in half of its octahedral holes) with Al on sites of Mo, 3.1 for each 100 of all its sites, which is 5% of its Mo sites", "composition, at.%": {"Mo": 63.5, "N": 33.3, "Al": 3.1}, "the perfect crystal": "Mo2N (fcc metal with ordered N in half of its octahedral holes), I4_1/amd (141)", "series": ["The residual resistivity of Mo2N (fcc metal with ordered N in half of its octahedral holes) with Al on sites of Mo", "The residual resistivity of Mo2N (fcc metal with ordered N in half of its octahedral holes) with defects, about 3 for each 100 of all the crystal's sites", "The residual resistivity of nitrides with Al on sites of the other element, about 3 for each 100 of all the crystal's sites"], "method": "The Kubo–Greenwood formula, summed by our own script on the levels and velocities of plane-wave PAW DFT in VASP 6.6.1, in r²SCAN, PBEsol and LDA, all on structures that PBEsol relaxed at 520 eV on 2×2×2 k-points. Each method has one self-consistent run on each cell, on 8 other inequivalent k-points, at 400 eV, with a Gaussian smearing of 0.1 eV and the PBE PAW datasets N, Al and Mo. The runs have no spin, and no moments were tried. A periodic cell conducts perfectly by itself, so each one's conductivity, as a mean over directions, was summed with an added scattering rate η of 0.1 to 0.5 eV (a Lorentzian's half width), and fitted to 1/(ρ + aη) + cη. The result is the cells' mean ρ, and the extrapolation is our own. The atoms are at rest, so it leaves out phonons, as well as grain boundaries, surfaces, spin–orbit coupling and localisation beyond the cell.", "structures found by": "Three supercells of different shapes each had 128 Mo and 64 N sites. In each, 6 random Mo atoms were replaced by Al. Each cell was shaken and relaxed on the learned potential PET-MAD, and PBEsol then relaxed its atoms and its cell. The disorder is frozen in, and wasn't annealed. We didn't calculate whether the crystal would hold so much, or would hold it in this form, so a real film may instead have other defects, clusters or a second phase.", "our tests": "We compared about 680 of our results with about 3 defects for each 100 sites, in PBEsol, with the dilute limit by another method and program, which they needn't match exactly. In hosts with ample carriers, about 530 defects with no spin gave a median of 0.99 times that limit, with four fifths between 0.78 and 1.22 times, and all between 0.3 and 2.5. Another 70 weak scatterers, whose limit is under 5 µΩ·cm, gave 0.8 to 2.3 times, and 34 that were run with spin 0.2 to 1.9. In semimetals and other hosts with few carriers, 46 gave 0.1 to 3.3 times. That leaves out the cases that we call unresolved and ten whose guests lay in another place, and no larger amount was compared. The functionals share these errors, so their spread is no bound on them.", "lab check": "This method narrowly passed its lab check on crystals. r²SCAN (or PBEsol, for three with moments) was off by a factor of 1.32 on average, where our limit for passing is 1.35, against the measured residual resistivities of 21 crystals with 2 to 26% of vacancies or solutes. It gave 0.6 to 1.3 times the measured value, but 3.5 times for one nitride whose perfect crystal is unstable. It put in the right order all ten pairs that differ only in amount, and whose measured values differ by over 20%. None had interstitials or exchanged atoms, and none was of NiAl, TiN, Ru, Mo, Rh or Ir.", "doubts": ["Some of these results are doubtful; see the notes after them."], "results": {"r²SCAN": {"the residual resistivity, in µΩ·cm": 72.8, "the same from each cell alone, µΩ·cm": [70.3, 69.0, 79.0], "the same from η of 0.2 to 0.6 eV, µΩ·cm": 75.1, "the same for the perfect crystal, which should give zero, µΩ·cm": 6.6, "states at the Fermi level, per eV and atom": 0.54, "the perfect crystal's states there": 0.51}, "PBEsol": {"the residual resistivity, in µΩ·cm": 71.0, "the same from each cell alone, µΩ·cm": [67.7, 68.3, 76.9], "the same from η of 0.2 to 0.6 eV, µΩ·cm": 73.5, "the same for the perfect crystal, which should give zero, µΩ·cm": 7.0, "states at the Fermi level, per eV and atom": 0.57, "the perfect crystal's states there": 0.54}, "LDA": {"the residual resistivity, in µΩ·cm": 70.8, "the same from each cell alone, µΩ·cm": [67.5, 68.2, 76.7], "the same from η of 0.2 to 0.6 eV, µΩ·cm": 73.4, "the same for the perfect crystal, which should give zero, µΩ·cm": 7.0, "states at the Fermi level, per eV and atom": 0.57, "the perfect crystal's states there": 0.54}}, "the methods' range, as % of their mean": 3, "the resistivity over the number of defects for each 100 of all the sites, µΩ·cm": {"r²SCAN": 23, "PBEsol": 23, "LDA": 23}, "each element's rough share of the states at the Fermi level within the atoms' spheres, in r²SCAN, %": {"Mo": 94, "N": 6, "Al": 0}, "the relaxed cells, in PBEsol": {"density, g/cm³": 9.37, "the perfect crystal's density, g/cm³": 9.58, "swelling over the perfect crystal with as many sites, % by volume (unsure by 0.5 points or more)": -0.9, "the largest principal strain of any cell against the perfect crystal, at equal volumes, % (unsure by up to 2 points)": 1.9, "rms move of the atoms from their sites, Å": 0.08, "shortest and typical distance from an atom of the first element to the nearest of the second, Å": {"Al–Al": [2.85, 4.19], "Al–N": [1.97, 2.0], "Al–Mo": [2.65, 2.75], "N–N": [2.72, 2.81], "N–Mo": [2.06, 2.08], "Mo–Mo": [2.6, 2.73]}}, "the first cell": {"vectors, Å": [[-6.318, -10.534, -3.989], [10.526, -6.319, -3.985], [2.107, -6.319, 11.959]], "atoms, Å": [["N", 2.1, -14.75, -4.06], ["N", 2.11, -12.66, -1.91], ["N", 2.09, -18.96, 3.99], ["N", 2.12, -16.84, 6.13], ["N", 4.21, -16.86, 0.16], ["N", 4.21, -14.81, 2.02], ["N", 6.32, -14.75, -3.97], ["N", 6.34, -12.64, -1.98], ["N", 6.3, -18.95, 3.94], ["N", 6.3, -16.83, 6.08], ["N", -4.2, -12.61, 0.04], ["N", 6.35, -16.86, -2.09], ["N", -2.12, -10.53, -3.84], ["N", -2.11, -8.44, -2.02], ["N", -2.1, -14.76, 3.95], ["N", -2.13, -12.62, 5.95], ["N", -0.01, -12.58, -0.01], ["N", 0.0, -10.53, 1.84], ["N", 2.08, -10.48, -4.0], ["N", 2.1, -8.42, -2.03], ["N", 2.1, -14.76, 3.92], ["N", 2.11, -12.63, 6.0], ["N", 4.19, -12.61, -0.02], ["N", 4.2, -10.54, 1.91], ["N", 6.29, -10.53, -4.03], ["N", 6.34, -8.42, -1.94], ["N", 6.3, -14.75, 3.88], ["N", 6.31, -12.64, 6.03], ["N", 8.42, -12.64, -0.08], ["N", 8.42, -10.54, 2.08], ["N", -2.1, -10.54, 4.07], ["N", 8.41, -14.76, 1.98], ["N", 0.03, -8.5, -0.06], ["N", 0.0, -6.3, 1.97], ["N", 0.0, -12.63, 8.0], ["N", -0.02, -10.52, 9.9], ["N", 2.11, -10.54, 4.05], ["N", 2.12, -8.43, 5.79], ["N", 4.17, -8.42, -0.04], ["N", 4.21, -6.32, 1.9], ["N", 4.21, -12.67, 7.96], ["N", 2.1, -4.18, -1.92], ["N", 6.32, -10.53, 4.02], ["N", 6.31, -8.43, 5.9], ["N", 8.4, -8.42, -0.07], ["N", 2.11, -16.87, -1.98], ["N", 8.41, -12.64, 7.94], ["N", 6.32, -4.2, -1.92], ["N", 10.52, -10.55, 3.9], ["N", 4.2, -18.9, 2.03], ["N", 0.01, -4.24, 0.05], ["N", -0.01, -2.1, 1.98], ["N", -0.01, -8.42, 8.0], ["N", 10.52, -12.64, 5.9], ["N", 2.12, -6.33, 4.02], ["N", 2.11, -4.22, 5.99], ["N", 4.22, -4.23, -0.02], ["N", -2.1, -12.6, -1.97], ["N", 4.2, -8.42, 8.03], ["N", -2.13, -16.85, 5.92], ["N", 0.01, -16.86, 0.08], ["N", 0.02, -14.77, 2.07], ["N", 4.21, -16.85, -7.88], ["N", 4.19, -14.74, -5.95], ["Al", 4.18, -16.85, 2.17], ["Al", -2.2, -10.52, -1.87], ["Al", 0.06, -10.51, -0.14], ["Al", 4.22, -14.75, 7.88], ["Al", 2.1, -8.4, 0.04], ["Al", 2.12, -8.44, 3.81], ["Mo", 2.08, -14.75, -1.98], ["Mo", 4.2, -14.76, -3.85], ["Mo", 4.21, -14.73, -0.07], ["Mo", 2.11, -14.71, 1.84], ["Mo", 2.12, -18.94, 6.08], ["Mo", 4.2, -18.95, 4.14], ["Mo", 2.1, -12.61, -4.0], ["Mo", 0.0, -12.68, -2.12], ["Mo", 6.3, -16.86, 0.0], ["Mo", 6.37, -16.84, 3.99], ["Mo", 4.2, -16.89, 5.85], ["Mo", 6.36, -14.75, -1.88], ["Mo", -2.09, -8.36, 0.11], ["Mo", -2.07, -8.43, 3.87], ["Mo", 6.32, -14.68, 1.81], ["Mo", 4.21, -12.63, -5.92], ["Mo", -2.1, -12.63, 8.03], ["Mo", 6.34, -12.63, -4.07], ["Mo", 4.23, -12.61, -2.1], ["Mo", -4.2, -12.65, 2.12], ["Mo", -2.12, -12.71, 0.15], ["Mo", -2.1, -12.64, 3.87], ["Mo", 6.3, -19.02, 1.85], ["Mo", -0.03, -10.58, -3.74], ["Mo", -2.09, -10.52, 1.97], ["Mo", -2.15, -14.74, 6.05], ["Mo", 0.0, -14.78, 4.16], ["Mo", -0.07, -14.74, 7.87], ["Mo", -4.23, -8.37, -2.08], ["Mo", 0.02, -12.68, 2.06], ["Mo", 2.1, -12.69, 0.16], ["Mo", 2.14, -12.64, 3.9], ["Mo", -0.01, -12.65, 5.92], ["Mo", 2.15, -10.56, -1.91], ["Mo", 4.19, -10.59, -3.8], ["Mo", 4.28, -10.51, -0.16], ["Mo", 2.1, -10.6, 1.93], ["Mo", 2.05, -14.76, 6.01], ["Mo", 4.2, -14.72, 4.14], ["Mo", 0.0, -8.37, -2.2], ["Mo", 4.19, -12.68, 2.08], ["Mo", 6.31, -12.63, 0.1], ["Mo", 6.28, -12.65, 3.94], ["Mo", 4.2, -12.66, 5.84], ["Mo", 6.3, -10.51, -1.94], ["Mo", 8.44, -10.54, -3.96], ["Mo", 8.45, -10.53, 0.0], ["Mo", 6.3, -10.52, 1.92], ["Mo", 6.36, -14.74, 5.97], ["Mo", 8.43, -14.75, 4.08], ["Mo", 6.38, -8.43, -4.02], ["Mo", 4.21, -8.43, -2.14], ["Mo", 8.41, -12.64, 2.02], ["Mo", 0.01, -6.27, 4.06], ["Mo", 10.53, -12.63, 3.82], ["Mo", 8.43, -12.65, 5.87], ["Mo", -2.05, -10.52, 6.14], ["Mo", 0.01, -10.57, 3.93], ["Mo", 0.0, -10.53, 7.81], ["Mo", 8.42, -16.82, 5.84], ["Mo", -0.02, -8.42, 2.07], ["Mo", 0.03, -8.42, 5.9], ["Mo", -2.09, -6.34, -1.87], ["Mo", 2.11, -12.61, 8.1], ["Mo", -0.05, -6.36, -0.11], ["Mo", 8.43, -12.71, -2.16], ["Mo", 2.1, -10.54, 6.11], ["Mo", 4.21, -10.63, 4.01], ["Mo", 4.19, -10.56, 7.95], ["Mo", 2.08, -10.57, 9.92], ["Mo", 4.23, -8.43, 2.09], ["Mo", 6.28, -8.44, 0.15], ["Mo", 6.32, -8.43, 3.82], ["Mo", 4.21, -8.43, 5.94], ["Mo", 2.1, -6.29, -1.91], ["Mo", 6.31, -12.57, 8.12], ["Mo", 4.26, -6.33, -0.17], ["Mo", 2.11, -6.28, 1.9], ["Mo", 6.32, -10.53, 6.11], ["Mo", 8.41, -10.52, 4.15], ["Mo", 8.39, -10.54, 7.95], ["Mo", 4.21, -4.23, -2.11], ["Mo", 8.37, -8.44, 2.01], ["Mo", 10.54, -8.41, 0.08], ["Mo", 4.2, -18.99, -0.05], ["Mo", 2.09, -19.01, 1.9], ["Mo", 6.33, -6.32, -1.94], ["Mo", 10.54, -12.64, 7.99], ["Mo", 2.17, -16.85, -4.06], ["Mo", 6.32, -6.33, 1.99], ["Mo", 10.54, -10.49, 6.0], ["Mo", -4.21, -14.74, 4.1], ["Mo", 6.32, -21.06, 3.9], ["Mo", 2.11, -14.69, -6.14], ["Mo", 0.06, -4.2, 2.14], ["Mo", 2.1, -4.21, 0.15], ["Mo", 2.14, -4.23, 3.88], ["Mo", 10.53, -10.55, 1.82], ["Mo", 10.52, -14.74, 6.12], ["Mo", 2.1, -8.43, 7.89], ["Mo", 0.0, -2.1, -0.1], ["Mo", 8.43, -8.4, -2.15], ["Mo", 2.11, -6.32, 6.09], ["Mo", 4.23, -6.27, 3.99], ["Mo", 4.24, -6.32, 7.83], ["Mo", 2.09, -6.29, 9.97], ["Mo", 4.2, -4.19, 2.08], ["Mo", 0.0, -14.71, -3.82], ["Mo", -0.04, -14.72, -0.04], ["Mo", -2.1, -14.73, 1.86], ["Mo", 4.19, -8.42, 10.11], ["Mo", 6.3, -8.43, 8.0], ["Mo", -2.13, -12.66, -4.05], ["Mo", -4.22, -12.7, -2.06], ["Mo", -0.04, -16.86, 2.15], ["Mo", 2.13, -16.87, 0.1], ["Mo", 2.03, -16.85, 4.02], ["Mo", -0.03, -16.86, 6.01], ["Mo", 4.19, -16.84, -5.81], ["Mo", -4.21, -10.51, -3.96], ["Mo", -4.28, -10.52, -0.19], ["Mo", 4.24, -16.84, -1.95]]}, "notes_on_the_results": {"doubts": ["The perfect crystal should give zero, but gives 6.6 µΩ·cm in r²SCAN, 7.0 µΩ·cm in PBEsol and 7.0 µΩ·cm in LDA, as the fit can take low transitions between a crystal's own bands for scattering, and a distorted host may truly scatter. This value may be too high by about as much.", "Even with no defects, the shaken crystal's atoms ended 0.11 Å (rms) from the sites that another functional gave, so the host is unstable, or its structure depends on the functional. Its own distortion is in these values and in the perfect crystal's.", "Even the perfect crystal changed its shape by 3% as it relaxed, from the one that another functional gave, and so may no longer have the named structure."]}, "run_times": ["relaxations with the learned potential PET-MAD, and not DFT, 4 runs (192 atoms): 37 to 51 s each on 4 vCPUs (AMD EPYC).", "PBEsol relaxation, in VASP, 6 runs (192 atoms): 612 to 5,980 s each on 32 vCPUs (AMD EPYC, Intel Xeon).", "r²SCAN single point with optical matrix elements, in VASP, 6 runs (192 atoms): 1,246 to 2,845 s each on 32 vCPUs (AMD EPYC, Intel Xeon).", "PBEsol single point with optical matrix elements, in VASP, 6 runs (192 atoms): 1,261 to 2,842 s each on 32 vCPUs (AMD EPYC).", "LDA single point with optical matrix elements, in VASP, 6 runs (192 atoms): 1,102 to 1,833 s each on 32 vCPUs (AMD EPYC, Intel Xeon)."]}